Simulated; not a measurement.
{"formula": "Li2MnN2", "space_group": "P-3m1", "property": "effective masses", "method": {"name": "r²SCAN without spin–orbit coupling or phonons, as the bare bands' conductivity masses, averaged over each edge's carriers at 300 K", "program": "The DFT code and BoltzTraP2 26.3.1", "known_error": "We have no test on magnets, whose masses depend strongly on the functional."}, "notes": ["A carrier's mass is the harmonic mean over directions.", "The distance to the next band is the least at one k-point, among the states within 0.1 eV of the edge.", "The masses are averaged over magnetic domains.", "The moments are held in their order, which a real crystal may have lost at 300 K. Another order, even of nearly the same energy, can halve or double a heavy mass.", "The magnetic cell is 4 times as large as the crystal's primitive cell. That folds the bands, so the next band can be the same one, brought from another wavevector.", "The remaining notes are on the crystal's structure and ground state.", "r²SCAN can choose the wrong magnetic order, or give one to a crystal that really has none."], "caution": "The crystal's structure or ground state is in some doubt; see the notes after the results.", "values": {"electron_mass_mₑ": 1.6, "electron_masses_by_direction_mₑ": {"in the ab plane": 1.2, "along c": 6.2}, "electron_density_of_states_mass_mₑ": 3.4, "effective_density_of_conduction_states_at_300_K_per_cm3": 1.6e+20, "distance_to_the_next_conduction_band_of_its_spin_eV": 0.06, "hole_mass_mₑ": 1.3, "hole_masses_by_direction_mₑ": {"in the ab plane": 0.9, "along c": 7.3}, "hole_density_of_states_mass_mₑ": 2.6, "effective_density_of_valence_states_at_300_K_per_cm3": 1e+20, "distance_to_the_next_valence_band_of_its_spin_eV": 0.0}, "structure": {"cell": {"a": 2.987, "c": 5.325}, "sites": [["Li", "2d", "1/3", "2/3", 0.3599], ["Mn", "1a", 0, 0, 0], ["N", "2d", "1/3", "2/3", 0.7961]], "relaxed_in": "r²SCAN", "starting_structure": "a calculated one from the Materials Project"}, "ground_state": {"method": "r²SCAN", "program": "dft", "energy_above_hull_meV_per_atom": 0, "magnetic_order": "antiferromagnetic"}, "notes_on_the_results": {"notes": ["The remaining notes are on the crystal's structure and ground state.", "A non-collinear magnetic order, of which none was calculated, is likely to be lower.", "In its magnetic order, a distortion shifts atoms by up to 0.01 Å, which is averaged out in the structure that is given.", "Without a U, the gap in r²SCAN of a compound with moments on an open d shell can be several times too narrow."]}, "run_times": {"this_property": ["r²SCAN single point with band energies, 6 runs (20 atoms, 384 k-points, spin-polarised): from 16 s (bands at 255 k-points) to 46 s (bands at 320 k-points) on 16 vCPUs, summing to 3.2 min.", "BoltzTraP2, band interpolation and Boltzmann transport (20 atoms, 12 bands, 608 irreducible k-points): 13 s on 4 vCPUs (Intel Xeon).", "Together these used 52 vCPU-minutes."]}}